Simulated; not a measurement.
{"formula": "Sm9Ga4", "space_group": "I4/m", "property": "surface energy and work function", "of": {"face": "(1 0 0)", "terminations": ["Sm, with SmGa at 0.24 Å beneath it as cut", "Sm, with Sm at 1.11 Å and SmGa at 1.35 Å beneath it as cut"]}, "method": {"name": "r²SCAN on a slab", "program": "our DFT code", "known_error": "In our r²SCAN tests, work functions were 0.2 eV too low on average and up to 0.7 (37 faces of 16 crystals), and five elements' mean surface energies within 21% of measurement; compounds' are untested."}, "notes": ["The surface stress is rough: in our test on one face of a metal, it went from 0.8 to 1.9 N/m with the mesh and the thickness.", "The cut breaks 23.1 Sm–Sm (3.62 to 3.90 Å) and 13.2 Sm–Ga (2.98 to 3.75 Å) bonds per nm², for the two new faces together.", "The slab's two sides differ, so its energy and stress are their means, and any pair of numbers is in the order of the terminations.", "The slab is bare and stoichiometric. A learned potential (PET-OMat) chose its cut and starting positions, from which r²SCAN relaxed it, with its middle held. A reconstruction may have been missed, and no other thickness was tried.", "The remaining notes are on the crystal's structure and ground state.", "Sm is calculated as trivalent, with its 4f electrons held in the core, so their moment and levels are left out. Its PAW file is pslibrary's, regenerated with an added f projector that was set by agreement with VASP."], "values": {"mean_surface_energy_J_per_m2": 1.08, "work_function_eV": [3.32, 3.08], "mean_tensile_surface_stress_averaged_over_directions_N_per_m": 1.0, "outer_atoms_move_out_from_slab_middle_A": [{"Sm": -0.27}, {"Sm": -0.1}]}, "structure": {"cell": {"a": 11.911, "c": 5.097}, "sites": [["Sm", "2a", 0, 0, 0], ["Sm", "8h", 0.093, 0.373, 0], ["Sm", "8h", 0.3158, 0.6127, 0], ["Ga", "8h", 0.1134, 0.7689, 0]], "relaxed_in": "r²SCAN", "starting_structure": "a measured one from the Crystallography Open Database", "slab": {"atoms": 26, "thickness_A": 11.9, "surface_cell": {"a": 5.1, "b": 11.91, "gamma": 90.0}}}, "ground_state": {"method": "r²SCAN", "program": "our DFT code", "energy_above_hull_meV_per_atom": 2, "magnetic_order_without_4f_moments": "none"}, "notes_on_the_results": {"notes": ["Another cut of this face gives 1.06 J/m²."]}, "run_times": {"this_property": ["The learned potential PET-OMat, first guess at the structure, which DFT may not use (13 atoms): 9 s on 4 vCPUs (AMD EPYC).", "The learned potential PET-OMat, screening and relaxations of candidate slabs, 3 runs (at most 112 atoms): from 54 s (1 face) to 6.2 min (13 faces) on 16 vCPUs (AMD EPYC), summing to 8.3 min.", "Our DFT code, r²SCAN relaxation in a fixed cell, 5 runs (cell with vacuum): from 69 s (65 atoms, 16 k-points, 6 steps) to 4.7 min (52 atoms, 20 k-points, 7 steps) on 16 vCPUs (AMD EPYC), summing to 11 min.", "Our DFT code, r²SCAN single point, 10 runs: from 30 s (13 atoms, 605 k-points) to 5.0 min (52 atoms, 42 k-points, cell with vacuum) on 16 vCPUs (AMD EPYC), summing to 18 min.", "Together these used 10 vCPU-hours.", "These runs were for 5 cuts of its faces together."]}}